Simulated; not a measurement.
{"formula": "Cs3KMg2F9", "space_group": "P-3m1", "property": "band gap", "method": {"name": "HSE06, without phonons or spin–orbit coupling", "program": "dft", "known_error": "In our tests HSE06 and r²SCAN disagreed on which magnets are half-metals, as on Co₂MnSi and Co₂FeSi, and we have no test of one spin's gap against measurement."}, "notes": ["HSE06 exaggerates a metal's splitting of the spins, and can make a half-metal of one that really has no such gap, or no moments.", "The calculation keeps the crystal's symmetry, so it could miss a gap that needs orbitals or charges to order, or atoms to pair.", "The remaining notes are on the crystal's structure and ground state.", "r²SCAN can give a metal moments that are too large, or that the real one lacks, and can choose the wrong order."], "caution": "The crystal's structure or ground state is in some doubt; see the notes after the results.", "values": {"band_gap_eV": 0.0, "gap_of_one_spin_eV": 9.39, "sizes_of_the_largest_moments_within_atomic_spheres_μB": {"F": 0.15}}, "structure": {"cell": {"a": 6.146, "c": 7.771}, "sites": [["Cs", "1a", 0, 0, 0], ["Cs", "2d", "1/3", "2/3", 0.3412], ["K", "1b", 0, 0, 0.5], ["Mg", "2d", "1/3", "2/3", 0.8634], ["F", "3e", 0.5, 0, 0], ["F", "6i", 0.1865, 0.8135, 0.707]], "relaxed_in": "r²SCAN", "starting_structure": "a calculated one from the Alexandria database"}, "ground_state": {"method": "r²SCAN", "program": "dft", "energy_above_hull_meV_per_atom": 51, "band_gap_eV": 0.0, "magnetic_order": "ferromagnetic", "kind_of_order_is_decided_in_this_method": false}, "notes_on_the_results": {"notes": ["It is a half-metal in HSE06: the majority spin has a gap of 9.39 eV, with the Fermi level about 0.6 eV above the gap's lower edge.", "In r²SCAN it is a half-metal too.", "The remaining notes are on the crystal's structure and ground state.", "The magnetic order is undecided, since a rougher run with opposed spins, which are slight within the atomic spheres, ended near or below parallel spins and wasn't followed up.", "The ground state's Fermi level lies about 0.1 eV below a gap of about 7.9 eV, with 1 hole between them for every 15 atoms. The crystal's carriers and moments are those of holes in its anions' p bands. A functional without exact exchange spreads such holes too far, and so can a hybrid on the same symmetric structure. A real crystal would probably trap them, on single anions or in bonds between two, and not be a magnetic metal."]}, "run_times": {"this_property": ["HSE06 single point with band energies (15 atoms, 72 k-points, bands at 5 k-points, spin-polarised): 2.1 min on 16 vCPUs (Intel Xeon)."]}}